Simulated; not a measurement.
{"material": "amorphous Si₂₉In₁₇Te₅₄", "family": "selector and phase-change alloys", "design": {"base": "Te", "second": "Si", "second_percent": 29, "third": "In", "third_percent": 17, "fourth": null, "fourth_percent": 0}, "nominal_atomic_percent": {"In": 17.0, "Si": 29.0, "Te": 54.0}, "method": "One cell of this glass, which learned potentials quenched from the melt and DFT then relaxed. One cell's values scatter about the glass's. The melts were cooled under a load, which was chosen to bring six trial glasses near their measured densities. So fast a quench leaves more disorder than a real glass has, and the composition may really crystallise or unmix. VASP then calculated the cells in r²SCAN+rVV10 at one k-point, without spin. A cell counts as relaxed if no force is over 0.15 eV/Å. A learned potential proposes how the ions follow a strain or a field, and directions in which it slides are pinned. That can leave one cell's modulus a fifth too high. The moduli are Voigt's averages, an upper bound. Neighbours are counted within 0.4 Å of the sum of their covalent radii but not across four-membered rings, and their means are over the atoms. The mean bond length averages each kind of bond's median. The formation energy is from the elements' crystals and molecules, whose runs had their own cutoff and k-meshes, with no correction. The electrons' responses are plain r²SCAN's. The spectrum is of independent electrons on a finer mesh, with the empty bands raised by HSE06's shift. Tauc's line is fitted where α is 100,000 to 400,000 per cm. The index is at 1550 nm, from that spectrum alone. The index leaves out the defects' absorption, below the Tauc gap or under 0.25 eV in r²SCAN. A nearly gapless cell's index can be a fifth from the others'.", "check_against_measurements": {"summary": "Against measurements on chalcogenide films and glasses, this method's mean error, and its root-mean-square error in a change, were: density 3% low and 4% (32 cases, and 1 with no value); Young's modulus 14% low and 20% (32 cases); index 7% high and 11% (18 cases); dielectric constant κ 4% high and 24% (8 cases, and 2 with no value); Tauc gap 22% low and 29% (27 cases). Over amorphous materials of all sorts, they were 1% high and 2% for 50 bond lengths, and 1% high and 13% for 53 coordination numbers. Between like materials the Tauc gap did no better than predicting no change. There were too few cases to judge dielectric constant κ. No formation energy or thermal conductivity was compared.", "properties": {"density": {"bar": "met", "least_change_taken_as_resolved": "10%"}, "Young's modulus": {"bar": "missed, with an error in a change of 20%, against a bar of 13% and 44% for predicting no change", "least_change_taken_as_resolved": "22%"}, "refractive index": {"bar": "missed, with an error in a change of 11%, against a bar of 3.5% and 22% for predicting no change", "least_change_taken_as_resolved": "13%"}, "mean bond length": {"bar": "missed, with an error in a change of 2.7% among films, against a bar of 2% and 22% for predicting no change", "least_change_taken_as_resolved": "4%"}, "mean coordination number": {"bar": "missed, with an error in a change of 13% (15% among films), against a bar of 10% and 69% for predicting no change", "least_change_taken_as_resolved": "17%"}}, "failed": {"Tauc gap, between like materials": "an error in a change of 29%, against a bar of 9% and 24% for predicting no change"}}, "atoms_in_the_cell": {"In": 18, "Si": 30, "Te": 56}, "density_g_per_cm3": 4.844, "youngs_modulus_gpa": 23.375, "mean_coordination": 2.865, "mean_bond_length_angstrom": 2.638, "formation_energy_ev_per_atom": -0.091, "static_dielectric_constant": 17.637, "refractive_index": 3.527, "tauc_gap_ev": 0.798, "bulk_modulus_gpa": 18.954, "shear_modulus_gpa": 9.029, "electronic_dielectric_constant": 10.654, "hse06_gap_between_levels_at_gamma_ev": 0.777, "failures": [], "structure_from_the_learned_potential": {"cubic_cell_side_angstrom": 15.094, "positions_angstrom": {"In": [[10.297, 9.14, 0.495], [8.836, 7.001, 3.509], [0.426, 6.862, 6.093], [7.516, 6.119, 8.853], [12.247, 13.426, 6.131], [10.699, 2.302, 1.034], [7.887, 1.528, 13.584], [6.932, 10.079, 10.027], [3.38, 9.017, 8.938], [12.843, 4.151, 5.794], [12.332, 7.015, 8.707], [8.133, 14.487, 11.693], [6.608, 5.365, 11.884], [14.404, 12.817, 8.313], [12.3, 12.381, 11.604], [0.296, 5.91, 12.167], [9.27, 9.228, 6.779], [12.301, 13.616, 1.822]], "Si": [[5.333, 13.299, 0.53], [4.896, 12.304, 13.53], [8.917, 5.322, 15.06], [7.873, 11.603, 2.753], [1.461, 10.784, 5.292], [3.108, 10.366, 1.309], [4.287, 12.154, 2.279], [13.428, 0.65, 12.749], [6.973, 4.49, 0.994], [2.747, 4.469, 14.96], [3.334, 9.311, 4.96], [11.644, 1.016, 9.291], [10.02, 2.37, 8.265], [2.632, 13.536, 3.126], [5.019, 2.636, 7.992], [3.477, 14.225, 5.165], [9.825, 12.148, 3.871], [3.706, 1.011, 13.369], [0.854, 12.114, 3.477], [5.442, 10.127, 5.625], [1.298, 2.323, 2.853], [12.811, 8.625, 13.265], [0.097, 9.735, 10.632], [1.952, 0.244, 1.824], [14.32, 3.429, 2.548], [1.954, 2.622, 13.553], [14.979, 1.641, 14.239], [6.946, 1.357, 8.56], [5.913, 11.8, 3.992], [3.12, 1.262, 6.032]], "Te": [[14.642, 13.917, 11.5], [3.004, 1.147, 8.518], [10.853, 10.303, 12.972], [12.591, 6.451, 11.954], [4.339, 0.652, 0.771], [8.621, 1.001, 6.68], [3.09, 4.027, 2.357], [9.283, 11.984, 6.305], [5.991, 14.079, 5.066], [1.448, 6.608, 14.607], [12.523, 2.173, 3.786], [7.202, 11.728, 12.475], [5.478, 2.317, 12.216], [6.257, 14.326, 9.625], [11.595, 14.588, 14.222], [0.295, 14.478, 0.188], [8.714, 7.384, 13.688], [12.374, 2.389, 11.276], [9.772, 3.651, 13.378], [7.82, 13.343, 0.87], [11.693, 10.923, 2.67], [14.997, 9.841, 13.109], [10.269, 14.608, 3.632], [10.414, 4.641, 7.214], [8.335, 2.808, 10.101], [0.925, 7.503, 9.847], [2.217, 12.743, 6.825], [5.068, 5.563, 14.668], [13.371, 0.876, 7.54], [12.947, 10.305, 9.656], [14.52, 9.532, 6.072], [7.782, 9.262, 1.787], [6.573, 5.388, 3.301], [7.517, 2.028, 1.294], [1.458, 3.516, 11.278], [12.826, 7.957, 0.559], [4.721, 4.848, 9.044], [3.225, 13.813, 12.35], [5.025, 2.751, 5.44], [0.903, 2.13, 5.326], [5.161, 8.102, 10.882], [3.712, 8.297, 2.655], [14.306, 13.989, 3.858], [14.182, 5.777, 3.623], [0.576, 10.724, 1.415], [13.647, 3.612, 0.107], [9.484, 9.112, 9.546], [14.609, 4.884, 7.839], [3.221, 7.276, 6.474], [1.914, 11.28, 9.97], [3.859, 10.009, 13.994], [10.966, 7.775, 5.158], [5.292, 11.194, 7.923], [6.836, 8.056, 5.915], [10.565, 5.345, 1.84], [10.461, 13.88, 9.924]]}}, "structure_relaxed_by_dft": {"cubic_cell_side_angstrom": 15.106, "positions_angstrom": {"In": [[10.297, 9.197, 0.494], [8.843, 6.979, 3.497], [0.39, 6.854, 6.089], [7.434, 6.086, 8.893], [12.24, 13.214, 6.216], [10.689, 2.215, 1.048], [7.834, 1.519, 13.562], [6.965, 10.03, 10.016], [3.393, 9.033, 8.933], [12.839, 4.104, 5.847], [12.574, 7.14, 8.721], [8.18, 14.523, 11.665], [6.776, 5.399, 11.984], [14.513, 12.967, 8.424], [12.377, 12.52, 11.797], [0.316, 5.932, 12.184], [9.266, 9.183, 6.783], [12.266, 13.577, 1.812]], "Si": [[5.353, 13.323, 0.544], [4.935, 12.345, 13.534], [8.89, 5.345, 15.065], [7.829, 11.573, 2.735], [1.446, 10.782, 5.285], [3.152, 10.378, 1.296], [4.295, 12.17, 2.277], [13.497, 0.745, 12.714], [6.938, 4.516, 0.995], [2.738, 4.474, 15.007], [3.31, 9.307, 4.929], [11.662, 1.065, 9.267], [10.022, 2.434, 8.277], [2.612, 13.517, 3.109], [4.985, 2.609, 7.993], [3.452, 14.202, 5.14], [9.774, 12.114, 3.886], [3.724, 1.049, 13.414], [0.837, 12.092, 3.456], [5.428, 10.12, 5.603], [1.278, 2.29, 2.829], [12.816, 8.664, 13.301], [0.088, 9.818, 10.648], [1.934, 0.215, 1.807], [14.312, 3.414, 2.551], [1.958, 2.643, 13.595], [15.01, 1.697, 14.269], [6.92, 1.361, 8.549], [5.892, 11.809, 3.988], [3.101, 1.227, 5.99]], "Te": [[14.756, 14.087, 11.439], [2.992, 1.058, 8.482], [10.845, 10.308, 12.97], [12.614, 6.511, 11.942], [4.358, 0.654, 0.807], [8.61, 1.118, 6.653], [3.062, 4.016, 2.388], [9.154, 11.944, 6.307], [5.976, 14.116, 5.003], [1.443, 6.621, 14.643], [12.521, 2.162, 3.813], [7.221, 11.725, 12.456], [5.418, 2.38, 12.182], [6.286, 14.307, 9.601], [11.67, 14.584, 14.154], [0.317, 14.482, 0.118], [8.721, 7.418, 13.683], [12.396, 2.457, 11.252], [9.73, 3.659, 13.388], [7.834, 13.355, 0.912], [11.662, 10.87, 2.706], [15.001, 9.911, 13.136], [10.29, 14.56, 3.667], [10.457, 4.728, 7.311], [8.313, 2.796, 10.111], [0.877, 7.556, 9.836], [2.28, 12.691, 6.824], [5.04, 5.571, 14.669], [13.357, 0.827, 7.494], [12.952, 10.452, 9.728], [14.53, 9.57, 6.167], [7.743, 9.244, 1.744], [6.567, 5.369, 3.331], [7.483, 2.052, 1.277], [1.45, 3.505, 11.311], [12.835, 7.977, 0.584], [4.645, 4.815, 9.016], [3.234, 13.848, 12.399], [5.045, 2.698, 5.434], [0.907, 2.156, 5.309], [5.186, 8.021, 10.843], [3.777, 8.301, 2.635], [14.277, 13.954, 3.852], [14.155, 5.765, 3.618], [0.609, 10.643, 1.415], [13.623, 3.622, 0.113], [9.524, 9.03, 9.549], [14.686, 4.807, 7.842], [3.202, 7.275, 6.447], [1.99, 11.318, 10.076], [3.995, 10.014, 14.028], [10.988, 7.814, 5.088], [5.295, 11.183, 7.917], [6.795, 8.022, 5.945], [10.534, 5.286, 1.841], [10.537, 13.94, 9.938]]}}, "run_times": ["melt and quench on a learned NEP in LAMMPS, and an anneal on PET-MAD-S 1.6, 6 runs (96 to 104 atoms): 919 to 1,033 s each on 4 vCPUs (AMD EPYC).", "r²SCAN+rVV10 relaxation in VASP, 6 runs (96 to 104 atoms): 443 to 1,736 s each on 16 vCPUs (AMD EPYC, Intel Xeon).", "r²SCAN response to a field in VASP, 3 runs (96 to 104 atoms): 1,094 to 3,763 s each on 16 vCPUs (AMD EPYC, Intel Xeon).", "r²SCAN+rVV10 force constants in VASP, 3 runs (96 to 104 atoms): 617 to 781 s each on 16 vCPUs (AMD EPYC, Intel Xeon).", "r²SCAN+rVV10 elastic constants in VASP, 6 runs (96 to 104 atoms): 748 to 1,808 s each on 16 vCPUs (AMD EPYC).", "HSE06 levels in VASP, 4 runs (96 to 104 atoms): 144 to 205 s each on 16 vCPUs (AMD EPYC, Intel Xeon).", "r²SCAN optical spectrum in VASP, 4 runs (96 to 104 atoms): 528 to 795 s each on 16 vCPUs (AMD EPYC, Intel Xeon).", "r²SCAN response to a field in VASP, with no result: 58 s on 16 vCPUs (Intel Xeon)."]}